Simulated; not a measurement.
{"formula": "AgC6F5", "space_group": "Cmcm", "property": "spin–orbit splittings at the band edges", "method": {"name": "r²SCAN with spin–orbit coupling", "program": "dft", "known_error": "In our tests on 11 semiconductors with no atom heavier than tellurium, r²SCAN's split-off energies were typically 5% under the measured ones (in Carrier and Wei, arXiv:cond-mat/0403409), while its gaps are usually too narrow, and its spin splittings have had only one test against measurement (Sakano et al., arXiv:1205.3005)."}, "notes": ["The bands, and so the gap, were made self-consistent with spin–orbit coupling, with no atom moved.", "The crystal has an inversion, which with time reversal keeps every level twofold, so no band's spins are split.", "Coordinates of k are in the reciprocal axes of the conventional cell.", "The remaining notes are on the crystal's structure and ground state.", "r²SCAN+rVV10 puts Cu's and Ag's filled d levels too high, so such a compound's gap is typically 1 to 2 eV too narrow, and can close."], "values": {"r²SCAN_gap_without_the_coupling_eV": 3.17, "r²SCAN_gap_with_the_coupling_eV": 3.15, "valence_top_at": "zone-boundary point k = (0, 1, 0)", "conduction_bottom_at": "near k = (0, 0.65, 0.36)", "valence_spin_splitting_meV": 0, "valence_spin_splitting_coefficient_α_eV_Å": 0, "conduction_spin_splitting_meV": 0, "conduction_spin_splitting_coefficient_α_eV_Å": 0}, "structure": {"cell": {"a": 9.678, "b": 11.279, "c": 5.517}, "sites": [["Ag", "4a", 0, 0, 0], ["C", "4c", 0, 0.1503, 0.25], ["C", "4c", 0, 0.4008, 0.25], ["C", "8g", 0.1216, 0.2168, 0.25], ["C", "8g", 0.1239, 0.3393, 0.25], ["F", "4c", 0, 0.5186, 0.25], ["F", "8g", 0.2429, 0.3996, 0.25], ["F", "8g", 0.245, 0.1619, 0.25]], "relaxed_in": "r²SCAN+rVV10", "starting_structure": "a measured one from the Crystallography Open Database"}, "ground_state": {"method": "r²SCAN+rVV10", "program": "dft", "energy_above_hull_meV_per_atom": 391, "magnetic_order": "none"}, "notes_on_the_results": {"notes": ["Without the coupling, neither edge is a threefold level that lies clear of the other bands, so no split-off energy is given."]}, "run_times": {"this_property": ["r²SCAN single point, 2 runs (24 atoms): 14 s (32 k-points) and 34 s (128 k-points) on 4 vCPUs (Intel Xeon).", "r²SCAN single point with band energies (24 atoms, 32 k-points, bands at 56 k-points): 5 s on 16 vCPUs (AMD EPYC).", "r²SCAN single point with band energies, 2 runs (24 atoms, 32 k-points): 17 s (bands at 21 k-points) and 20 s (bands at 15 k-points) on 4 vCPUs.", "r²SCAN+SOC single point with band energies (24 atoms, 32 k-points, with a search for the band edges): 9.0 min on 16 vCPUs (Intel Xeon).", "Together these used 2.5 vCPU-hours."]}}